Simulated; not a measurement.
{"formula": "Hf4CoGe", "space_group": "P4/mcc", "property": "magnetic ground state among collinear orders", "method": {"name": "r²SCAN", "program": "dft", "known_error": "On metals of V to Ni other than oxides and halides in our tests, it told rightly whether a magnet has a net moment or is an antiferromagnet in 82 of 96, made strong magnets' net moments 14% too large on average, and gave moments to 13 of 22 that have no magnetic order. Its competing phases and elements may have used any of our builds. Put on one zero, their energies agreed within 0.13 meV per atom in nine of ten, but about one magnetic run in fifty ended in another state."}, "notes": ["The moments are spins alone, and a site's is that within a sphere whose radius is about 0.4 of its atom's shortest bond.", "The polarisation is averaged over about 0.1 eV.", "Moments that are too large can reverse the polarisation's sign, as they do in iron.", "The values leave out spin–orbit coupling.", "r²SCAN puts the magnetic metals Cr, Fe and Co too low in energy beside many of their compounds, so one that has been made can seem unstable, most of all where that element is among its competing phases.", "In our tests r²SCAN made most magnetic metals' net moments too large, a few by over half. A weak moment can be several times too large, and even a large one may not be real."], "caution": "Some of these results are doubtful; see the notes after them.", "structure": {"cell": {"a": 6.44, "c": 5.388}, "sites": [["Hf", "8m", 0.1508, 0.3241, 0], ["Co", "2a", 0, 0, 0.25], ["Ge", "2c", 0.5, 0.5, 0.25]], "relaxed_in": "r²SCAN", "starting_structure": "a calculated one from the Alexandria database"}, "values": {"magnetic_order": "ferromagnetic", "kind_of_order_is_decided_in_this_method": false, "net_moment_μB_per_formula_unit": 0.08, "magnetisation_T": 0.008, "site_moments_μB": {"Co": 0.11}, "spin_polarisation_at_fermi_level_percent": 3, "list_of_orders": [{"order": "parallel spins", "energy_meV_per_magnetic_atom": 0}, {"order": "no moments", "energy_meV_per_magnetic_atom": 0.6}]}, "ground_state": {"method": "r²SCAN", "program": "dft", "energy_above_hull_meV_per_atom": 69}, "notes_on_the_results": {"notes": ["By their coarse meshes of k-points, the list's energies can be several meV off.", "The magnetic order is undecided, since the lowest states are too close to rank with confidence. The values are for one of them. DFT often gives a metal weak moments that the real one lacks, so this one's may not be real.", "No state is clearly lower than this one, of those found from 11 collinear starts. The list's distances and energies, per Co, are from rougher runs with fewer k-points, on the structure relaxed from parallel spins. With the full k-points, and relaxed only where that promised a gain, the best other state lies 0.6 meV per Co higher. One rougher run, whose opposed spins are slight within the atomic spheres, ended level with parallel spins, and isn't counted among the other states."]}}